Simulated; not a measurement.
{"formula": "BaGaAlSe4", "space_group": "P4/nbm", "property": "surface energy and band edges", "of": {"face": "(2 1 0)", "termination": "BaSe (out of BaGaAlSe2), with Se at 1.19 Å, GaAlSe (out of BaGaAlSe2) at 1.79 Å and Se at 2.36 Å beneath it as cut"}, "method": {"name": "r²SCAN+rVV10 on a slab, with HSE06 for the band edges that are marked so", "program": "dft", "known_error": "In our tests on ten faces, ionisation energies were on average 0.4 eV off in HSE06 and 0.8 in r²SCAN, and up to 1.1 and 1.7 too low (MgO), and seven faces' affinities 0.3 and 0.4 eV off on average, and up to 0.9 and 1.2; the surface energy is untested."}, "notes": ["The band edges are the crystal's own, and leave out the face's states in the gap.", "The cut isn't flat, but goes round some atoms.", "The cut breaks 10.8 Ba–Se (3.38 Å) bonds per nm², for the two new faces together.", "The slab is bare and stoichiometric. A learned potential (PET-OMat) chose its cut and starting positions, from which r²SCAN+rVV10 relaxed it, with its middle held. A reconstruction may have been missed.", "The remaining notes are on the crystal's structure and ground state.", "The gap in r²SCAN+rVV10 is typically 20 to 30% too narrow, by our tests."], "values": {"surface_energy_J_per_m2": 0.52, "ionisation_energy_eV": 4.82, "electron_affinity_eV": 2.46, "ionisation_energy_hse06_eV": 5.11, "electron_affinity_hse06_eV": 2.24, "gap_at_face_eV": 2.26, "filled_surface_states_above_valence_top_eV": 0.1, "tensile_surface_stress_averaged_over_directions_N_per_m": 0.1, "outer_atoms_move_out_from_slab_middle_A": {"Se": -0.01, "Ba": -0.5}}, "structure": {"origin_choice": 2, "cell": {"a": 8.032, "c": 6.203}, "sites": [["Ba", "2a", 0.25, 0.25, 0], ["Ga", "2d", 0.75, 0.25, 0.5], ["Al", "2c", 0.75, 0.25, 0], ["Se", "8m", 0.0876, 0.9124, 0.2482]], "relaxed_in": "r²SCAN+rVV10", "starting_structure": "a calculated one, made by putting other elements into a structure from the Materials Project or the Crystallography Open Database and relaxing it with the learned potential PET-OMat", "slab": {"atoms": 70, "thickness_A": 18.0, "surface_cell": {"a": 6.2, "b": 17.96, "gamma": 90.0}}}, "ground_state": {"method": "r²SCAN+rVV10", "program": "dft", "energy_above_hull_meV_per_atom": 6, "magnetic_order": "none"}, "run_times": {"this_property": ["The learned potential PET-OMat, first guess at the structure, which DFT may not use (14 atoms): 14 s on 4 vCPUs (AMD EPYC).", "The learned potential PET-OMat, screening and relaxations of candidate slabs, 3 runs (at most 128 atoms): from 69 s (1 face) to 6.8 min (12 faces) on 16 vCPUs (AMD EPYC), summing to 10 min.", "r²SCAN+rVV10 relaxation in a fixed cell, 6 runs (cell with vacuum): from 11 s (28 atoms, 6 k-points, 4 steps) to 70 s (84 atoms, 4 k-points, 6 steps) on 16 vCPUs (AMD EPYC), summing to 4.1 min.", "r²SCAN+rVV10 single point, 8 runs (cell with vacuum): from 15 s (28 atoms, 12 k-points) to 67 s (70 atoms, 8 k-points) on 16 vCPUs (AMD EPYC), summing to 4.2 min.", "r²SCAN+rVV10 single point, 4 runs: from 12 s (14 atoms, 36 k-points) to 32 s (28 atoms, 20 k-points) on 4 vCPUs (AMD EPYC), summing to 90 s.", "r²SCAN+rVV10 single point with band energies, 3 runs (cell with vacuum): from 48 s (42 atoms, 12 k-points, bands at 20 k-points) to 3.2 min (70 atoms, 8 k-points, bands at 17 k-points) on 16 vCPUs (AMD EPYC), summing to 6.2 min.", "r²SCAN+rVV10 single point with band energies, 2 runs (14 atoms, bands at 1 k-point): 11 s (16 k-points) and 12 s (36 k-points) on 4 vCPUs (AMD EPYC).", "HSE06 single point, 4 runs: from 13 s (14 atoms, 36 k-points) to 2.4 min (56 atoms, 2 k-points, cell with vacuum) on 16 vCPUs (AMD EPYC), summing to 4.8 min.", "Together these used 7.9 vCPU-hours.", "These runs were for 3 cuts of its faces together."]}}